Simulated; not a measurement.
{"formula": "Sc6BBi2", "space_group": "Fm-3m", "property": "plasma frequency and Fermi velocity", "method": {"name": "r²SCAN", "program": "The DFT code and BoltzTraP2 26.3.1", "known_error": "In our tests on 28 metals, its plasma frequencies missed the measured ones by 13% in the median and were mostly too high, most of all in the magnets Fe and FeSn, at 1.7 and 2.6 times the measured."}, "notes": ["BoltzTraP2 interpolated the bands from 624 irreducible k-points. The sums over the Fermi surface are at 300 K, without spin–orbit coupling. The plasma frequency is Drude's, unscreened. All electrons are taken to have one mean free path λ, which isn't calculated. Correlations that make electrons heavier are left out.", "These are the figures of the magnetic order that is given, and can change much with that order.", "The remaining notes are on the crystal's structure and ground state.", "r²SCAN can give a metal moments that are too large, or that the real one lacks, and can choose the wrong order."], "values": {"plasma_frequency_eV": 2.06, "rms_fermi_velocity_1e5_m_per_s": 2.17, "resistivity_times_mean_free_path_1e-16_ohm_m2": 31.9, "spin_polarisation_of_current_percent": -8}, "structure": {"cell": {"a": 9.262}, "sites": [["Sc", "24e", 0.2516, 0, 0], ["B", "4a", 0, 0, 0], ["Bi", "8c", 0.25, 0.25, 0.25]], "relaxed_in": "r²SCAN", "starting_structure": "a calculated one from the Alexandria database"}, "ground_state": {"method": "r²SCAN", "program": "dft", "energy_above_hull_meV_per_atom": 76, "magnetic_order": "ferromagnetic"}, "notes_on_the_results": {"notes": ["The mean plasma frequency is 1.40 eV for the majority spin and 1.51 eV for the minority spin, which add in squares. In these sums the two spins have 0.65 and 0.12 states per eV and atom, with root-mean-square velocities of 1.60 and 4.05 × 10⁵ m/s. With one relaxation time, the current's spin polarisation is 8%, in favour of the minority spin."]}, "run_times": {"this_property": ["r²SCAN single point with band energies (9 atoms, 432 k-points, bands at 20 k-points, spin-polarised): 18 s on 4 vCPUs (AMD EPYC).", "r²SCAN single point with band energies, 8 runs (9 atoms, 432 k-points, spin-polarised): from 10 s (bands at 45 k-points) to 35 s (bands at 320 k-points) on 16 vCPUs (AMD EPYC), summing to 3.2 min.", "BoltzTraP2, band interpolation and Boltzmann transport, 5 runs (9 atoms): from 5 s (11 bands, 20 irreducible k-points) to 17 s (13 bands, 624 irreducible k-points) on 4 vCPUs (AMD EPYC), summing to 42 s.", "Together these used 56 vCPU-minutes."]}}